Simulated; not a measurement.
{"series": "Ge in place of Al at the dislocations of AlP", "what_changes": "the dislocation", "about": "These values are gathered from the members' own records, and the series may have further members that aren't given here. A pair of members is compared in the methods that have both. The methods disagree on it if two put it in opposite orders, each by more than any stated margin, and it's otherwise too close to tell if one is within that margin. Signs are counted likewise. A percentage is null where the mean size is within the margin. Agreement between methods doesn't show that they're right.", "quantities": [{"quantity": "the binding energy at the best place found, with the Fermi level at mid-gap unless a note says otherwise, in eV (positive for attraction)", "methods_and_checks": ["Plane-wave PAW DFT, on periodic arrays of dislocations 1 to 4 nm apart. r²SCAN relaxed the structures, and the other methods are single points. This kind of calculation missed its small check against measurements. In Si, r²SCAN binds neutral O 44% and neutral B 90% more strongly than measured, and neutral Au 53% more weakly, though measurements average over sites. A weaker check of sites, mostly against images of nitride alloys, passed with 9 of 10: in eight cases in GaN, AlN and diamond (four from one experiment) r²SCAN puts the solute on the observed side of the core, as its size alone would, and in GaN it picks the dislocation that gathers more Al, but not the one that gathers more Mg. Binding energies in other hosts, and the charge levels, are unchecked."], "members": [{"member": "30° Shockley partial (Al core)", "note": "Its charge is +1 at the core and +1 in the perfect crystal. Its Fermi level is 55% of the way up the gap. In HSE06 the clean cell would itself take up charge at that Fermi level, so the neutral line isn't the true reference there. Its record lists other doubts.", "r²SCAN": 1.37, "HSE06": 1.32, "dielectric-dependent r²SCAN hybrid": 1.4}, {"member": "30° Shockley partial (P core)", "note": "Its charge is +1 at the core and +1 in the perfect crystal. In r²SCAN the clean cell would itself take up charge at that Fermi level, so the neutral line isn't the true reference there. Its record lists other doubts.", "r²SCAN": 0.02, "HSE06": 0.02, "dielectric-dependent r²SCAN hybrid": 0.02}], "agreement": {"margin": 0.03, "all methods": {"on_each_member's_sign": {"agree": 1, "disagree": 0, "too_close_to_tell": 1}, "on_each_pair's_order": {"agree": 1, "disagree": 0}}, "HSE06 against r²SCAN": {"on_each_member's_sign": {"agree": 1, "disagree": 0, "too_close_to_tell": 1}, "on_each_pair's_order": {"agree": 1, "disagree": 0}, "mean_difference": -0.025, "mean_absolute_difference_as_percent_of_the_mean_size": 3.6, "mean_absolute_difference_in_changes_between_members_as_percent_of_their_mean_size": 3.7}, "dielectric-dependent r²SCAN hybrid against r²SCAN": {"on_each_member's_sign": {"agree": 1, "disagree": 0, "too_close_to_tell": 1}, "on_each_pair's_order": {"agree": 1, "disagree": 0}, "mean_difference": 0.015, "mean_absolute_difference_as_percent_of_the_mean_size": 2.2, "mean_absolute_difference_in_changes_between_members_as_percent_of_their_mean_size": 2.2}}}]}